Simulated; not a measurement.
{"formula": "TaNiAu2", "space_group": "P4mm", "property": "plasma frequency and Fermi velocity", "method": {"name": "r²SCAN", "program": "The DFT code and BoltzTraP2 26.3.1", "known_error": "In our tests on 28 metals, its plasma frequencies missed the measured ones by 13% in the median and were mostly too high, most of all in the magnets Fe and FeSn, at 1.7 and 2.6 times the measured."}, "notes": ["BoltzTraP2 interpolated the bands from 288 irreducible k-points. The sums over the Fermi surface are at 300 K, without spin–orbit coupling. The plasma frequency is Drude's, unscreened. All electrons are taken to have one mean free path λ, which isn't calculated. Correlations that make electrons heavier are left out."], "values": {"plasma_frequency_eV": 5.42, "rms_fermi_velocity_1e5_m_per_s": 5.37, "resistivity_times_mean_free_path_1e-16_ohm_m2": 9.57, "lowest_plasma_frequency_eV": 4.84, "highest_plasma_frequency_eV": 5.69, "resistivity_times_mean_free_path_along_best_axis_1e-16_ohm_m2": 8.19, "resistivity_times_mean_free_path_along_worst_axis_1e-16_ohm_m2": 14.4}, "structure": {"cell": {"a": 2.876, "c": 7.606}, "sites": [["Ta", "1a", 0, 0, 0], ["Ni", "1b", 0.5, 0.5, 0.2163], ["Au", "1a", 0, 0, 0.4459], ["Au", "1b", 0.5, 0.5, 0.7297]], "relaxed_in": "r²SCAN", "starting_structure": "a calculated one from the Alexandria database"}, "ground_state": {"method": "r²SCAN", "program": "dft", "energy_above_hull_meV_per_atom": 90, "magnetic_order": "none"}, "notes_on_the_results": {"notes": ["The plasma frequency is 5.69 eV in the ab plane and 4.84 along c, with a root mean square of 5.42. On their own k-mesh, these sums have 0.61 states per eV and atom at the Fermi level.", "The resistivity times λ is 8.19 × 10⁻¹⁶ Ω m² in the ab plane and 14.4 along c, with a harmonic mean of 9.57."]}, "run_times": {"this_property": ["r²SCAN single point with band energies, 3 runs (4 atoms, 726 k-points): from 14 s (bands at 126 k-points) to 32 s (bands at 320 k-points) on 4 vCPUs (Intel Xeon), summing to 65 s.", "BoltzTraP2, band interpolation and Boltzmann transport, 2 runs (4 atoms, 5 bands): 10 s (126 irreducible k-points) and 10 s (288 irreducible k-points) on 4 vCPUs (AMD EPYC).", "Together these used 5.7 vCPU-minutes."]}}